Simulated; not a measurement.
{"formula": "Mg3VRh4", "space_group": "P4/mmm", "property": "Bader charges", "method": {"name": "r²SCAN, with Bader's analysis of the density", "program": "our DFT code", "known_error": "In our tests on over 100 crystals, our DFT code's and VASP's mean charges of an element differed by 0.01 e in the median, and by about 0.3 e at most, in perchlorates, where our DFT code's match a calculation with all the electrons."}, "notes": ["Sites are numbered by element in the order of the structure's list, and are given only where an element's atoms differ by 0.05 e or more.", "A Bader charge is not an oxidation state: in a salt it's usually smaller, and in an alloy it also counts how the atoms share the space.", "Our own script averages the atoms' charges, and gives any maximum of the density on a bond between two like atoms of a non-metal or metalloid to those atoms.", "Electrons between the atoms, as in an electride, count as an atom's unless the density has a maximum there.", "The remaining notes are on the crystal's structure and ground state.", "r²SCAN can give a metal moments that are too large, or that the real one lacks, and can choose the wrong order."], "caution": "The crystal's structure or ground state is in some doubt; see the notes after the results.", "structure": {"cell": {"a": 3.052, "c": 12.381}, "sites": [["Mg", "1a", 0, 0, 0], ["Mg", "2g", 0, 0, 0.2477], ["V", "1b", 0, 0, 0.5], ["Rh", "2h", 0.5, 0.5, 0.126], ["Rh", "2h", 0.5, 0.5, 0.3854]], "relaxed_in": "r²SCAN", "starting_structure": "a calculated one from the Alexandria database"}, "values": {"mean_charges_e": {"Mg": 1.58, "V": 1.23, "Rh": -1.49}, "charges_of_unlike_sites_e": {"Rh1": -1.66, "Rh2": -1.33}, "mean_basin_volumes_Å3": {"Mg": 5.1, "V": 9.5, "Rh": 22.6}}, "ground_state": {"method": "r²SCAN", "program": "our DFT code", "energy_above_hull_meV_per_atom": 40, "magnetic_order": "antiferromagnetic", "kind_of_order_is_decided_in_this_method": false}, "notes_on_the_results": {"notes": ["The remaining notes are on the crystal's structure and ground state.", "Another structure of this formula, one built by analogy with a form of ThMg₃Rh₄, in space group R-3m, lies 36 meV per atom below the crystal.", "The magnetic order is undecided, since the lowest states are too close to rank with confidence."]}, "run_times": {"this_property": ["Our DFT code, r²SCAN single point with Bader charges (16 atoms, 392 k-points, spin-polarised): 32 s on 16 vCPUs (Intel Xeon)."]}}